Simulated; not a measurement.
{"molecule": "RhOBr", "what": "The cross section and rate for the ionisation of bromooxorhodium by electrons, with its polarisability, in the gas", "formula": "BrORh", "about": "Each species is calculated as one molecule in vacuum, in its lowest form found. Molecules are chosen to fill series, and some have never been made.", "series": ["The ions of MOBr, in the gas", "The ions of Rh(O)X, in the gas", "The ions of RhOBrₙ, in the gas"], "method": {"structure": "The lowest form found of the neutral, a triplet, from starts that the learned potential OrbMol-v2 proposed. It was relaxed in ωB97X-D3(BJ), in PySCF.", "cross_section": "The binary-encounter-Bethe (BEB) model of Kim and Rudd (Phys. Rev. A 50, 3954), a formula with no fitted constant, on the binding and kinetic energies of Hartree–Fock orbitals from PySCF 2.15.1. Those are in def2-TZVP. The level with the largest share (89%) of the orbital that ωB97X-D3(BJ)'s ion lacks is moved to ωB97M-V's vertical ionisation energy, as is any that lies above that, and the others keep Hartree–Fock's energies, which are often too deep. The rates depend strongly on those levels, so they're rougher than the peak. It's the total over all the ions that a collision gives, but leaves out excitation followed by autoionisation. Orbitals of like energies are listed together. Atoms beyond Ne have that basis uncontracted, and SBKJC core potentials, after Huo and Kim (Chem. Phys. Lett. 319, 576). Ionisation from those cores is left out.", "on_G₀W₀'s_levels": "The same sum, on ωB97X-D3(BJ)'s orbitals in that basis, with their binding energies from PySCF's G₀W₀ (density-fitted, by analytic continuation), and with no level moved. Each estimates a band of the photoelectron spectrum, without spin–orbit coupling, though beyond about 20 eV a real band often breaks up into satellites. Levels that DFT puts deeper than 40 eV only keep DFT's energies, and are marked so. A level's make-up is Löwdin's, in the free atoms' orbitals. Each spin has levels of its own, which only roughly stand for the ion's multiplets.", "dipole_and_polarisability": "ωB97M-V without its VV10 term, in PySCF, with all electrons in x2c-TZVPPall and diffuse functions. The polarisability is the electronic part alone, from the dipole in small static fields."}, "checks_against_measurements": ["On 1 measured peak cross section of a transition metal's compound, BEB on Hartree–Fock's levels is off by 0.30 Å² (2.0%), but that is too few to judge. BEB on G₀W₀'s levels is off by 9.7%.", "The rates, and the cross sections away from the peak, aren't checked.", "On 23 measured first photoelectron bands of transition metals' compounds (mostly closed shells), G₀W₀ is off by a mean of 0.25 eV (2.6%) and at most 0.7 eV, which passes the limit of 5% that was set beforehand. Their deeper levels aren't checked.", "On 16 measured polarisabilities (of hydrides, halides, three metallocenes and OsO4), ωB97M-V is off by a mean of 0.31 Å³ (3.6%), which passes the limit of 6% that was set beforehand, as do its trends. It had no case like this one, so this counts as unchecked."], "doubts": ["Some of these results are doubtful; see the notes after them."], "vertical_ionisation_energy_eV": {"ωB97M-V": 9.88, "PBE0-D3(BJ)": 9.76, "r²SCAN-D4": 9.54, "B2GP-PLYP-D3(BJ)": 10.14, "CCSD(T)": 9.84}, "Hartree–Fock_orbitals_[binding_eV,kinetic_eV,electrons]": [[10.4, 26.3, 2, "moved to the ionisation energy"], [10.6, 30.2, 1], [10.8, 20.9, 1], [11.0, 32.9, 1], [11.7, 34.5, 1], [13.4, 51.0, 1], [13.5, 71.8, 1], [13.7, 78.5, 2], [14.4, 64.6, 2], [14.5, 71.1, 1], [14.6, 55.0, 1], [16.9, 68.8, 1], [17.9, 70.8, 1], [19.1, 65.5, 1], [20.1, 66.0, 1], [27.1, 14.3, 2], [32.8, 80.6, 1], [37.7, 86.7, 1], [65.8, 64.9, 3], [67.6, 65.2, 2], [69.0, 64.6, 1], [104.4, 43.2, 2], [561.5, 794.6, 2]], "BEB_cross_section_Å²": {"10 eV": 0.0182, "12 eV": 0.565, "15 eV": 1.81, "20 eV": 4.02, "30 eV": 6.94, "50 eV": 9.3, "70 eV": 9.82, "100 eV": 9.64, "200 eV": 7.85, "500 eV": 4.74, "1000 eV": 2.91}, "its_peak": {"eV": 76, "Å²": 9.84}, "BEB_rate_coefficient_for_Maxwellian_electrons_m³_per_s": {"kT = 2 eV": {"value": 2.9e-16, "with_the_methods'_highest_and_lowest_ionisation_energies": [2.7e-16, 3.3e-16]}, "kT = 3 eV": {"value": 2.3e-15, "with_the_methods'_highest_and_lowest_ionisation_energies": [2.2e-15, 2.5e-15]}, "kT = 5 eV": {"value": 1.5e-14, "with_the_methods'_highest_and_lowest_ionisation_energies": [1.4e-14, 1.5e-14]}, "kT = 10 eV": {"value": 7.2e-14, "with_the_methods'_highest_and_lowest_ionisation_energies": [7e-14, 7.4e-14]}}, "on_G₀W₀'s_levels": {"G₀W₀_levels_[binding_eV,kinetic_eV,electrons,make-up]": [[9.8, 46.4, 1, "63% Br 4p, 26% Rh 4d"], [9.9, 40.0, 1, "65% Br 4p, 31% Rh 4d"], [10.0, 46.2, 1, "51% Br 4p, 42% Rh 4d"], [10.0, 52.3, 1, "34% Rh 4d, 28% Br 4p"], [10.5, 35.2, 1, "68% Br 4p, 24% Rh 4d"], [10.9, 33.5, 1, "67% Br 4p"], [10.9, 71.6, 1, "57% Rh 4d, 30% O 2p"], [11.5, 55.4, 2, "57% Rh 4d, 30% Br 4p"], [12.1, 45.3, 1, "44% Br 4p, 43% Rh 4d"], [12.1, 58.3, 1, "71% Rh 4d, 24% Br 4p"], [12.5, 47.3, 1, "44% Br 4p, 42% Rh 4d"], [13.4, 59.3, 1, "53% O 2p, 44% Rh 4d"], [14.0, 54.1, 1, "43% Rh 4d, 41% O 2p"], [14.9, 70.5, 1, "56% O 2p, 33% Rh 4d"], [15.4, 66.5, 2, "55% O 2p, 42% Rh 4d"], [15.8, 67.1, 1, "49% O 2p, 42% Rh 4d"], [23.6, 14.6, 2, "93% Br 4s"], [28.6, 83.4, 1, "84% O 2s"], [30.3, 85.9, 1, "86% O 2s"], [58.2, 65.6, 3, "100% Rh 4p", "DFT's"], [59.2, 65.1, 2, "98% Rh 4p", "DFT's"], [61.1, 65.0, 1, "97% Rh 4p", "DFT's"], [92.4, 43.9, 2, "98% Rh 4s", "DFT's"], [525.2, 793.9, 2, "100% O 1s", "DFT's"]], "BEB_cross_section_Å²": {"10 eV": 0.0156, "12 eV": 0.66, "15 eV": 2.23, "20 eV": 4.78, "30 eV": 8.05, "50 eV": 10.7, "70 eV": 11.3, "100 eV": 11.1, "200 eV": 9.0, "500 eV": 5.42, "1000 eV": 3.32}, "its_peak": {"eV": 76, "Å²": 11.3}, "BEB_rate_coefficient_for_Maxwellian_electrons_m³_per_s": {"kT = 2 eV": 3.6e-16, "kT = 3 eV": 2.8e-15, "kT = 5 eV": 1.7e-14, "kT = 10 eV": 8.4e-14}, "agreement": "Its first level, at 9.83 eV, is 1% below ωB97M-V's vertical ionisation energy without its spin–orbit shift. Its peak is 15% above that on Hartree–Fock's levels, and its rate at kT = 3 eV is 20% above theirs."}, "in_ωB97M-V": {"dipole_moment_D": 2.62, "mean_polarisability_Å³": 9.18}, "atoms_in_ωB97X-D3(BJ)_Å": "Rh 0.000 0.000 0.000; O -1.547 -0.279 0.498; Br 1.306 -1.341 -1.413", "notes_on_the_results": {"doubts": ["In ωB97M-V, RhOBr⁺ at the neutral's structure is a mixture of spins (⟨S²⟩ is 1.57, against 0.75 for a pure doublet), and no energy is corrected for that."]}, "run_times": ["ωB97X-D3(BJ) relaxations of a neutral species, with its vibrations, and its single points in four functionals and with spin–orbit coupling, and its ions at that structure, its Hartree–Fock orbitals and its dipole in small fields, in PySCF (3 atoms): 1,270 s on 4 vCPUs (AMD EPYC).", "ωB97X-D3(BJ) single points of a neutral and its cation, with the neutral's Hartree–Fock orbitals and G0W0 levels, in PySCF (3 atoms): 60 s on 4 vCPUs (AMD EPYC)."]}